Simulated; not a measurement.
{"formula": "LiTaO3", "space_group": "R3c", "property": "point defect", "of": {"defect": "C on O's site"}, "method": {"name": "r²SCAN supercell at one k-point, searched from several starting structures in PBEsol, relaxed in VASP, given its energies by single points in our DFT code, corrected for its size, and set against HSE06's band edges, with VASP's changes of energy in a larger supercell of 190 atoms", "program": "VASP 6.6.1 for the supercells' structures, with our DFT code for their energies, our DFT code for the band edges and the permittivity, and pydefect 0.10.1 for the correction", "known_error": "Twenty-four acceptors' levels were 0.26 eV from measured ones on average, and mostly too deep; formation energies were 0.5 eV off for Schottky and Frenkel pairs, nearly all in halides, and a like calculation of neutral oxygen vacancies was 0.8 eV off; those tests had no larger supercell, with which 21 acceptors' error fell from 0.22 to 0.16 eV. All those tests but the oxygen vacancies' had VASP's energies for the supercells, and not our DFT code's. The cells weren't relaxed again in our DFT code, which would usually change the energies only slightly. A capture's relaxation and emission peak are more sensitive to that."}, "notes": ["Charges from +4 to −2 were calculated, in a supercell of 80 atoms whose images lie 10.3 Å apart. There, at one mean-value k-point, away from Γ, VASP relaxed 58 defect structures with PBEsol, and then, with r²SCAN, the best at each charge that the defect held. A relaxation stops, often at its first step in the second functional, once it is predicted to gain under 4 meV more in the first or 8 meV in the second, and that gain is counted. One that runs out of steps may have up to 50 meV left. The size correction (after Kumagai and Oba) uses a static permittivity of 33 to 39 by axis.", "No charge more positive than +4 was calculated, though it may reach one, so a level may be missing, and the formation energy too high. Only the nearest neighbours are listed, so longer bonds may be left out. In such a compound of Ta, HSE06's gap may be too wide as well as too narrow, and the levels' depths err with it. The edges' error also passes into the formation energies of charged states, and of those with a shallow or localised carrier.", "The remaining notes are on the crystal's structure and ground state.", "In a wide-gap oxide of Ti, V, Nb, Ta, Mo or W, the gap in r²SCAN is typically 0 to 15% below the measured edge of absorption, by our tests.", "With spin–orbit coupling a gap in r²SCAN is usually too narrow, so it needn't be nearer the real one than the gap without."], "caution": "Some of these results are doubtful; see the notes after them.", "structure": {"cell": {"a": 5.136, "c": 13.8}, "sites": [["Li", "6a", 0, 0, 0], ["Ta", "6a", 0, 0, 0.2168], ["O", "18b", 0.0471, 0.3437, 0.2856]], "relaxed_in": "r²SCAN", "starting_structure": "a measured one from the Crystallography Open Database"}, "values": {"host_band_gap_eV": 5.38, "stable_charges": [4, -2], "further_charges_may_be_stable": true, "transition_levels": [{"charges": "+4/-2", "above_valence_band_eV": 3.45, "below_conduction_band_eV": 1.94}], "formation_energy_with_fermi_level_at_valence_band_top_eV": {"+4": -9.15, "+3": -5.36, "+2": -1.93, "+1": 1.54, "0": 5.06, "-1": 8.16, "-2": 11.54}, "formation_energy_with_fermi_level_in_mid_gap_eV": null, "growth_for_these_energies": {"favours_the_defect": "most", "chemical_potentials_from_elements_at_0_K_eV": {"C": 0.0, "O": -3.95}, "in_equilibrium_with": ["elemental C", "solid Li₃TaO₄ from the Materials Project", "solid TaC from the Materials Project"]}, "capture_of_a_carrier": {"charge_before": -2, "captures": "hole", "zero_phonon_line_eV": 3.38, "relaxation_energy_eV": null, "mean_phonon_energy_meV": null, "huang_rhys_factor": null, "classical_barrier_to_nonradiative_capture_eV": null, "emission_peak_if_radiative_eV": null, "emission_width_at_300_K_eV": null}}, "ground_state": {"method": "r²SCAN", "program": "our DFT code", "energy_above_hull_meV_per_atom": 0, "magnetic_order": "none"}, "notes_on_the_results": {"notes": ["Aligned by the mean electrostatic potential, HSE06's valence-band top lies 0.73 eV below r²SCAN's, and its conduction-band bottom 0.31 eV above r²SCAN's, whose gap is 4.35 eV with the supercell's settings. These values leave out spin–orbit coupling, which narrows the ground state's gap by 0.13 eV. Unless it is said below, a deep level stays put while those edges move, so its depth changes by that edge's shift.", "The formation energies and levels are from single points in our DFT code with r²SCAN, at the same k-point, on the structures that VASP relaxed: the perfect cell's and the defect's at charges of +4, +3, +2, +1, 0, −1 and −2. The elements' energies are our DFT code's too, as the chemical potentials are. The structures, the spins, the orbitals that decide which states count, the changes in the larger supercell and the relaxation that follows a capture are VASP's. So are r²SCAN's own gap and band edges above, and the energy by which the perfect crystal traps a carrier, which therefore compares only roughly with the energies here.", "With r²SCAN, VASP also relaxed the states that are stable or nearly so in a larger supercell, of 190 atoms whose images lie 13.7 Å apart, and corrected them likewise. That changed their energies by +0.15 eV at +4, +0.02 eV at +3, 0.00 eV at +2, −0.01 eV at +1, −0.06 eV at 0, −0.06 eV at −1 and −0.02 eV at −2. The results include those changes, while the structures, the relaxation that follows a capture and any other state's energy are the first cell's. Counting from the valence-band top, the first cell alone gave (+4/−2) at 3.48 eV. A still larger cell might move the formation energy by up to as much again, either way.", "The level (+4/−2) takes more than one electron at once (negative U), and there the charge +3 lies 0.35 eV higher, +2 lies 0.33 eV higher, +1 lies 0.35 eV higher, 0 lies 0.41 eV higher and −1 lies 0.07 eV higher.", "At a charge of −2, it has 2 Ta at 1.90 Å and 2 Li at 2.07 to 2.21 Å, where O had 2 Ta at 1.91 to 2.07 Å and 2 Li at 2.04 to 2.27 Å. At a charge of +4, it has 2 O at 1.30 Å, where O had 2 Ta at 1.91 to 2.07 Å and 2 Li at 2.04 to 2.27 Å, and lies 1.7 Å off the site, and one Li atom has moved 1.3 Å away from the defect's site.", "At a charge of +2 it or the atoms near it can rearrange, but the best such structure that was found misses being stable by 0.33 eV where it comes nearest: it has 1 O at 1.30 Å and 1 Ta at 2.12 Å, where O had 2 Ta at 1.91 to 2.07 Å and 2 Li at 2.04 to 2.27 Å, and lies 1.1 Å off the site, and one Li atom has moved 1.0 Å away from the defect's site.", "At a charge of −2 the defect can capture a hole from the valence-band top, which frees 3.38 eV. The energy that the atoms then give to phonons is too sensitive to the small forces that were left on the initial structure, so it isn't given, and nor is what follows from it. Any error in HSE06's gap passes into these energies. This capture is at the level (−1/−2), 3.38 eV above the valence-band top and 2.01 eV below the conduction-band bottom. That isn't among the levels above, since the state at a charge of −1 misses being stable by 0.07 eV where it comes nearest. In that state, with one unpaired electron and 58% of the atoms' spin on one C, it has 2 Ta at 1.98 to 2.05 Å and 2 Li at 2.10 to 2.24 Å, where O had 2 Ta at 1.91 to 2.07 Å and 2 Li at 2.04 to 2.27 Å. The hole is taken from its band's edge, though by this method it first traps itself in this crystal, by 0.79 eV, which would lower the zero-phonon line by as much.", "These numbers aren't settled, and are only for information. In mid-gap the formation energy came out at 1.62 eV.", "O₂ is taken as no richer than at 1000 K and 1 bar, and all else is at 0 K. With the Fermi level less than 2.29 eV above the valence-band top its energy is below zero, so it would form until it had pushed the Fermi level back.", "The remaining notes are on the crystal's structure and ground state.", "Learned potentials relaxed some other structures of this formula and put them higher, and DFT didn't calculate them, so one may still be lower."]}, "run_times": {"this_property": ["Our DFT code, r²SCAN single point, 9 runs: from 4 s (10 atoms, 108 k-points) to 81 s (80 atoms, 1 k-point, spin-polarised, charged cell) on 4 vCPUs (Intel Xeon), summing to 5.9 min.", "Our DFT code, HSE06 single point with band energies (10 atoms, 4×4×4 k-mesh, bands at 3 k-points): 14 s on 16 vCPUs (Intel Xeon).", "Our DFT code, r²SCAN single point with band energies (10 atoms, 6×6×6 k-mesh, bands at 4 k-points): 6 s on 4 vCPUs (AMD EPYC 9R45).", "Our DFT code, r²SCAN DFPT Γ-point phonons, permittivity and Born charges with their ground state (10 atoms, 108 k-points, 108-point k-mesh for the density and further k-points of its own for the field's response): 42 s on 4 vCPUs (Intel Xeon Platinum 8259CL).", "pydefect, finite-size charge corrections, 56 runs: 2 to 3 s each on 4 vCPUs, summing to 2.1 min.", "Its runs, timed or not, include those on the perfect crystal, and any on an element, but not those behind its hull of competing phases."]}}